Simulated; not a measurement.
{"property": "formation energy and charge levels of a defect in a 2D semiconductor or insulator", "host": "monolayer SnS₂ (1T)", "formula": "SnS2", "defect": "a vacancy on a site of Sn beside an adatom of H", "symbol": "v_Sn–H_ad", "series": ["Atoms on a site of Sn, beside an adatom of H, in monolayer SnS₂, with what is put in changing", "Monolayers with a vacancy on the site of a cation beside H as an adatom, with the host changing"], "method": "Plane-wave PAW DFT in our DFT code, on a free-standing monolayer that repeats only in its plane, with no symmetry and no vibrations. r²SCAN+rVV10 made 121 rough relaxations in a cell of 36 sites at one k-point, from different sites, remade bonds, random moves and net spins, and from the lowest neutral shapes among 120 relaxations in the learned potential PET-MAD and in another. r²SCAN+rVV10 relaxed the lowest few at each charge in the main cell of 108 sites at Γ, and HSE06, which has no dispersion here, relaxed the lowest few of those, and each charge's shape at the next. r²SCAN+rVV10 also tried HSE06's lowest. rev-vdW-DF2 relaxed only r²SCAN+rVV10's lowest, or failing that HSE06's. Each of these three functionals has its own lattice, which is held. Forces were brought under 0.025 eV/Å. The charges from −2 to +2 were tried. The screened hybrid is a single point on HSE06's structure. It is r²SCAN with a share of exact exchange that follows the sheet's calculated screening, from 13% at short range to 100% at long range. Spin–orbit coupling is only in the values that name it, which are single points with any moment along the normal. Each listed charge's lowest state in the main cell was tested by our DFT code's search for lower electronic states. A charged cell is corrected to a lone defect by our own form of the dielectric-slab correction (after Komsa and others, Phys. Rev. X 4, 031044), with r²SCAN+rVV10's static polarisabilities and the far atoms' potentials.", "lab_check_and_known_error": "This kind missed its lab check for levels, sites and ionisation energies, and passed it for the type of doping. The levels were measured by tunnelling in Mo and W dichalcogenides on substrates, while these sheets are free, and are themselves uncertain by 0.1 to 0.35 eV. With spin–orbit shifts added, HSE06's one-electron levels missed 21 measured depths by 0.30 eV on average (14% of the gap, against a mark of 10%), mostly by being shallower, and ordered 87% of clearly different pairs rightly. Its charge transition levels missed 12 by 0.29 eV (15%), the screened hybrid's by 0.27 (14%), and both ordered only 55% rightly. HSE06 had the measured type of doping in 24 of 26 cases, and the site, shape or spin in 10 of 14, some of them measured on thicker crystals, and two hosts' ionisation energies missed by 3% on average. Before doubtful measurements were set aside those were 25 of 29, 10 of 15 and, for three hosts, 6%. No formation energy was checked against a measurement. In r²SCAN+rVV10, and mostly in Mo and W dichalcogenides, a cell about twice as large moved formation energies and levels by 0.02 eV on average (under 1% of the mean energy or gap), though a shallow carrier's can move by 0.2. In that functional VASP repeated 49 formation energies to 0.02 eV on average (0.7% of their mean size), and 99 levels to under 0.01 eV (0.3% of the gap). In 59 cases from across this kind, a search with three times the starts found an HSE06 state that was over 0.1 eV lower (4% of a typical gap) at 10 of 195 charges, by up to 0.85 eV, though at none in a Mo or W dichalcogenide.", "definitions": "A defect counts as named while its guests stay near their sites and no other atom leaves its own by most of a bond. Other defects of the same atoms, such as swaps, weren't searched in full. Charge transition levels are thermodynamic, between the lowest shapes and spins found at each charge, and include the weakly screened energy of charging a sheet in vacuum. Of the band gaps, only the screened hybrid's and G₀W₀'s have that energy too, so a level just beyond another method's edge (a negative depth) can be inside a free sheet's gap. The screened hybrid's depths can be a few tenths of an eV too large, as its gap is mostly wider than G₀W₀'s and lacks spin–orbit coupling. A substrate or a dielectric would narrow the gap, and make donors and acceptors shallower. A carrier spreads over the cell if its mean weight on the outer half of the atoms is over 60% of that on all. A charge that is only such a carrier isn't counted, and a method that doesn't hold a charge has no value for its levels. A defect that is positive at mid-gap acts as a donor, and one that is negative as an acceptor, while a neutral one may still be a deep trap. There two charges are given where a level lies within 0.1 eV, and a neutral defect's spread carrier counts as given up. The screening length is 2π times the in-plane polarisability. One-electron levels are Kohn–Sham eigenvalues above that method's valence band, aligned by the far atoms with no charge correction. They're among the ten bands on either side of the last filled one, less those that spread over the cell. Without spin or spin–orbit coupling each holds two electrons. HSE06's solid reservoirs have r²SCAN+rVV10's cells, which are scaled to its own minimum unless they hold layers, chains or molecules. In a limit that is rich in one of the host's elements, the monolayer sets the other's, and no further compound is considered. A method in which the monolayer is unstable against its elements has no such limits. Heights count from the bent sheet, and nearest atoms are in Å from the defect's middle, with z along the normal. Moments are Hirshfeld's. A small v is a vacancy.", "notes": ["v_Sn–H_ad(+2) bends or strains the whole cell, so its energy depends on the cell's size.", "v_Sn–H_ad(-2) is counted, in r²SCAN+rVV10 and the runs that start from it, with another shape. There: One H lies 0.90 Å beyond the sheet's outer plane of atoms, leaning from its nearest atom, with 1 S at 1.35 Å. A site of Sn is empty, and around it S–S is 3.66 (×2), 3.67, 3.69 (×2), 3.76, 3.80 (×2), 3.83 (×2) and 3.85 (×2) Å, against 3.61 and 3.66 Å in the perfect sheet.", "In the screened hybrid the charge +2 isn't listed as stable, since it's the lowest only at Fermi levels where the perfect sheet itself traps carriers, or within 0.05 eV of those.", "In the screened hybrid the charge -2 is stable over less than 0.15 eV, which is within the method's error."], "host_values": {"lattice_constants_Å": {"HSE06": [3.66], "r²SCAN+rVV10": [3.655], "rev-vdW-DF2": [3.683]}, "bonds_in_HSE06_Å": {"Sn–S": [2.56]}, "band_gap_eV": {"HSE06": 2.52, "screened hybrid": 3.58, "r²SCAN+rVV10": 1.95, "rev-vdW-DF2": 1.48, "r²SCAN+rVV10 with spin–orbit coupling": 1.96, "G₀W₀ from r²SCAN, on HSE06's structure": 3.38}, "valence_band_from_the_vacuum_eV": {"HSE06": -7.44, "screened hybrid": -8.03, "r²SCAN+rVV10": -7.11, "rev-vdW-DF2": -6.95, "r²SCAN+rVV10 with spin–orbit coupling": -7.11}, "static_screening_length_in_r²SCAN+rVV10_Å": 46.2, "carriers_trapped_by_the_perfect_sheet": {"about": "In the same cells and methods, the sheet with no defect was searched for a pair of holes or of electrons that traps itself, from joined atoms and broken bonds, and in HSE06 for a single carrier, from a few distortions. A positive depth means that they are lower trapped than in the band, and a negative one that the state is metastable. No barrier to trapping was calculated, and none of this was checked against a measurement.", "states": [{"carriers": "two holes", "structure_in_HSE06": "Of the host's atoms, these have drawn together: S–S from 3.66 to 2.11 Å. Of the host's atoms, these have drawn apart: S–Sn from 2.56 to 3.73 Å and S–Sn from 2.56 to 3.74 Å. The sheet bends by 0.2 Å across the cell.", "transition": "(+2/0)", "above_the_valence_band_eV": {"HSE06": 0.08, "screened hybrid": 0.51, "r²SCAN+rVV10": -0.37}}]}, "formation_energy_eV_per_formula_unit": {"HSE06": -1.36, "r²SCAN+rVV10": -1.38, "rev-vdW-DF2": -1.11}}, "formation_energy_when_neutral_eV": {"from H₂ gas and α-Sn": {"HSE06": 3.58, "r²SCAN+rVV10": 3.88, "rev-vdW-DF2": 3.19}, "on the two limits": "They are lower bounds, since a guest's own compounds with the host's elements may form first, which can raise them by several eV.", "Sn-rich, with H from H₂ gas": {"HSE06": 3.58, "r²SCAN+rVV10": 3.88, "rev-vdW-DF2": 3.19}, "S-rich, with H from H₂ gas": {"HSE06": 2.23, "r²SCAN+rVV10": 2.5, "rev-vdW-DF2": 2.08}}, "energy_to_part_it_into_its_two_neutral_defects_eV": {"HSE06": 1.52, "r²SCAN+rVV10": 1.46, "rev-vdW-DF2": 1.31}, "charge_with_the_Fermi_level_at_mid_gap": {"HSE06": "+1", "screened hybrid": "+1", "r²SCAN+rVV10": "+1", "rev-vdW-DF2": "+1"}, "charges_stable_within_the_gap": {"HSE06": [1, 0, -1], "screened hybrid": [1, 0, -1, -2]}, "charge_transition_levels": [{"transition": "(+2/+1)", "caution": "Some of these results are doubtful; see the notes after them.", "from_the_vacuum_eV": {"HSE06": -7.85, "screened hybrid": -7.95, "r²SCAN+rVV10": -7.8, "rev-vdW-DF2": -7.72, "r²SCAN+rVV10 with spin–orbit coupling": -7.8}, "above_the_valence_band_eV": {"HSE06": -0.41, "screened hybrid": 0.08, "r²SCAN+rVV10": -0.69, "rev-vdW-DF2": -0.78, "r²SCAN+rVV10 with spin–orbit coupling": -0.69}, "below_the_conduction_band_eV": {"HSE06": 2.93, "screened hybrid": 3.5, "r²SCAN+rVV10": 2.64, "rev-vdW-DF2": 2.26, "r²SCAN+rVV10 with spin–orbit coupling": 2.65}, "notes_on_the_results": {"caution": ["In HSE06 and the screened hybrid the perfect sheet's own level for trapped holes is deeper than this one or within 0.2 eV of it, so in this step the defect holds them little better, if at all. At the charge +2 the same atoms were 0.4 eV lower as another defect, in HSE06, which isn't counted."]}}, {"transition": "(+1/0)", "from_the_vacuum_eV": {"HSE06": -5.68, "screened hybrid": -5.78, "r²SCAN+rVV10": -5.76, "rev-vdW-DF2": -5.93, "r²SCAN+rVV10 with spin–orbit coupling": -5.76}, "above_the_valence_band_eV": {"HSE06": 1.76, "screened hybrid": 2.25, "r²SCAN+rVV10": 1.35, "rev-vdW-DF2": 1.02, "r²SCAN+rVV10 with spin–orbit coupling": 1.35}, "below_the_conduction_band_eV": {"HSE06": 0.76, "screened hybrid": 1.33, "r²SCAN+rVV10": 0.6, "rev-vdW-DF2": 0.46, "r²SCAN+rVV10 with spin–orbit coupling": 0.6}}, {"transition": "(0/-1)", "from_the_vacuum_eV": {"HSE06": -5.63, "screened hybrid": -5.74, "r²SCAN+rVV10": -5.72, "rev-vdW-DF2": -5.51, "r²SCAN+rVV10 with spin–orbit coupling": -5.72}, "above_the_valence_band_eV": {"HSE06": 1.81, "screened hybrid": 2.28, "r²SCAN+rVV10": 1.4, "rev-vdW-DF2": 1.43, "r²SCAN+rVV10 with spin–orbit coupling": 1.39}, "below_the_conduction_band_eV": {"HSE06": 0.71, "screened hybrid": 1.3, "r²SCAN+rVV10": 0.56, "rev-vdW-DF2": 0.05, "r²SCAN+rVV10 with spin–orbit coupling": 0.56}}, {"transition": "(-1/-2)", "caution": "Some of these results are doubtful; see the notes after them.", "from_the_vacuum_eV": {"HSE06": -4.3, "screened hybrid": -4.46, "r²SCAN+rVV10": -4.46, "rev-vdW-DF2": -4.49, "r²SCAN+rVV10 with spin–orbit coupling": -4.46}, "above_the_valence_band_eV": {"HSE06": 3.14, "screened hybrid": 3.56, "r²SCAN+rVV10": 2.65, "rev-vdW-DF2": 2.46, "r²SCAN+rVV10 with spin–orbit coupling": 2.65}, "below_the_conduction_band_eV": {"HSE06": -0.62, "screened hybrid": 0.02, "r²SCAN+rVV10": -0.7, "rev-vdW-DF2": -0.97, "r²SCAN+rVV10 with spin–orbit coupling": -0.69}, "notes_on_the_results": {"caution": ["At the charge -2, r²SCAN+rVV10 has another shape or spin than HSE06, and rev-vdW-DF2 starts from that."]}}], "agreement_of_the_methods": "HSE06, r²SCAN+rVV10 and rev-vdW-DF2 agree on the sign of the formation energy from the elements, and span 0.69 eV, or 18% of the largest. HSE06, screened hybrid, r²SCAN+rVV10 and rev-vdW-DF2 agree on its charge at mid-gap. From the vacuum, the 4 functionals' (+2/+1) levels span 0.23 eV, or 9% of HSE06's gap. From the vacuum, the 4 functionals' (+1/0) levels span 0.25 eV, or 10% of HSE06's gap. From the vacuum, the 4 functionals' (0/-1) levels span 0.23 eV, or 9% of HSE06's gap. From the vacuum, the 4 functionals' (-1/-2) levels span 0.19 eV, or 8% of HSE06's gap.", "states": [{"charge": 2, "method": "HSE06", "net_spin_μB": 1, "structure": "One H lies 1.09 Å beyond the sheet's outer plane of atoms, leaning from its nearest atom, with 1 S at 1.35 Å. A site of Sn is empty, and around it S–S is 2.05 (×2), 2.75, 3.04, 3.43 (×2), 3.54 (×2), 3.63 (×2) and 3.70 (×2) Å, against 3.59 and 3.66 Å in the perfect sheet. Of the host's atoms, these have drawn together: S–S from 3.59 to 2.05 Å (×2). Of the host's atoms, these have drawn apart: S–Sn from 2.56 to 3.18 Å (×2). The sheet bends by 0.6 Å across the cell.", "largest_moments_μB": ["S 0.31", "S 0.31", "S 0.10", "S 0.10"], "Bader_charges_e": ["H +0.05"], "one_electron_levels_in_the_gap_eV": {"HSE06": ["0.02: up, filled, 94% on S, 6% on Sn", "0.40: up, filled, 92% on S, 8% on Sn", "0.02 (×2): down, filled, 94% on S, 6% on Sn", "1.68: down, empty, 89% on S, 11% on Sn"], "r²SCAN+rVV10 with spin–orbit coupling": ["0.20 (×2): filled", "0.34: filled", "0.96: empty", "1.77 (×2): empty"]}, "charge_correction_eV": 2.42, "nearest_atoms": ["H -1.52 -0.87 2.88", "S -0.53 -0.30 2.17", "S 1.45 -0.75 -0.74", "S 0.07 1.63 -0.74", "S 1.12 2.40 0.85", "S 2.64 -0.23 0.85", "S -2.21 -3.45 1.75", "S -4.09 -0.19 1.75", "S 3.46 2.00 -1.99", "Sn -0.35 -2.32 0.48", "Sn -2.18 0.86 0.48", "Sn 5.20 0.97 -0.61", "Sn 3.44 4.02 -0.62", "Sn -3.99 -2.31 0.25", "Sn -0.41 4.29 0.27", "Sn 3.51 -2.50 0.27", "S -2.05 -1.18 -1.04"], "next_states_found": [{"higher_by_eV": {"HSE06": 0.03}, "net_spin_μB": 1, "structure": "One H lies 1.80 Å along the normal and 1.24 Å sideways from a site of Sn, with 1 S at 1.35 Å. From it, that site's other neighbours are 5 S at 2.59 (×2), 3.16 (×2) and 5.39 Å. Around a taken site of Sn, S–S has closed from 3.66 to 2.74 Å and S–S has closed from 3.66 to 3.04 Å. Of the host's atoms, these have drawn together: S–S from 3.59 to 2.05 Å (×2). Of the host's atoms, these have drawn apart: S–Sn from 2.56 to 3.18 Å (×2). The sheet bends by 0.6 Å across the cell."}]}, {"charge": 1, "method": "HSE06", "net_spin_μB": 0, "structure": "One S lies 0.73 Å along the normal and 0.76 Å sideways from a site of Sn, with 2 S at 2.05 and 2.08 Å. From it, that site's other neighbours are 3 S at 3.18, 3.26 and 3.41 Å. One H lies 0.97 Å beyond the sheet's outer plane of atoms, leaning from its nearest atom, with 1 S at 1.35 Å. A site of S is empty, and around it Sn–Sn is 4.14 Å, against 3.66 Å in the perfect sheet. The two sites are 2.56 Å apart.", "Bader_charges_e": ["S +0.02", "H +0.03"], "one_electron_levels_in_the_gap_eV": {"HSE06": ["0.25: filled, 93% on S, 6% on Sn", "0.33: filled, 93% on S, 7% on Sn"], "r²SCAN+rVV10 with spin–orbit coupling": ["0.29 (×2): filled", "0.40 (×2): filled"]}, "charge_correction_eV": 0.61, "nearest_atoms": ["S 0.81 1.17 0.78", "H -2.78 -0.90 2.47", "S -1.82 -0.37 1.69", "S 0.27 2.98 1.60", "S 1.68 1.68 -1.03", "S 0.16 -1.30 -1.25", "S -1.74 1.85 -1.38", "S -5.35 -0.27 1.44", "S -3.51 -3.48 1.45", "Sn 4.00 0.92 -0.26", "Sn 1.87 -2.64 -0.26", "Sn -1.65 -2.40 0.04", "Sn -3.49 0.82 -0.01", "Sn 2.06 4.13 0.10", "S 3.69 -3.36 1.33", "S 3.86 2.86 1.38", "S 3.73 -1.26 -1.47", "S 5.55 -0.21 1.34", "Sn -1.73 3.87 -0.03", "S 0.19 -3.53 1.45", "Sn -5.33 -2.38 -0.01", "S -3.47 -1.33 -1.41"], "next_states_found": [{"higher_by_eV": {"HSE06": 0.41}, "net_spin_μB": 0, "structure": "One H lies 1.10 Å beyond the sheet's outer plane of atoms, leaning from its nearest atom, with 1 S at 1.35 Å. A site of Sn is empty, and around it S–S is 2.13 (×2), 3.23, 3.28, 3.49 (×2), 3.62 (×4) and 3.70 (×2) Å, against 3.59 and 3.66 Å in the perfect sheet. Of the host's atoms, these have drawn together: S–S from 3.59 to 2.13 Å (×2). The sheet bends by 0.5 Å across the cell."}]}, {"charge": 0, "method": "HSE06", "net_spin_μB": 1, "structure": "One S lies 0.66 Å along the normal and 0.74 Å sideways from a site of Sn, with 2 S at 2.05 and 2.08 Å. From it, that site's other neighbours are 3 S at 3.14, 3.29 and 3.38 Å. One H lies 0.92 Å beyond the sheet's outer plane of atoms, leaning from its nearest atom, with 1 S at 1.35 Å. A site of S is empty, and around it Sn–Sn is 3.96 Å, against 3.66 Å in the perfect sheet. The two sites are 2.56 Å apart.", "largest_moments_μB": ["Sn 0.31", "S 0.16", "S 0.13", "S 0.12", "S 0.12"], "Bader_charges_e": ["S -0.01", "H +0.02"], "one_electron_levels_in_the_gap_eV": {"HSE06": ["0.28: up, filled, 93% on S, 6% on Sn", "0.44: up, filled, 92% on S, 8% on Sn", "1.37: up, filled, 66% on S, 34% on Sn", "0.33: down, filled, 94% on S, 6% on Sn", "0.50: down, filled, 92% on S, 8% on Sn", "2.33: down, empty, 64% on S, 36% on Sn"], "r²SCAN+rVV10 with spin–orbit coupling": ["0.07 (×2): filled", "0.36: filled", "0.40: filled", "0.48: filled", "0.53: filled", "1.25: filled", "1.78: empty"]}, "nearest_atoms": ["S 0.76 1.22 0.72", "H -2.76 -0.94 2.36", "S -1.79 -0.38 1.62", "S 0.20 3.00 1.58", "S 1.64 1.84 -1.05", "S 0.23 -1.29 -1.33", "Sn 3.88 0.81 0.10", "S -1.76 1.87 -1.44", "S -3.46 -3.47 1.38", "S -5.31 -0.27 1.38", "Sn 1.97 -2.63 -0.37", "Sn -1.58 -2.39 -0.05", "Sn -3.47 0.83 -0.06", "Sn 2.08 4.11 0.12", "S 3.72 -3.41 1.32", "Sn -1.70 3.88 -0.07", "S 3.83 -1.36 -1.50", "S 3.85 3.01 1.57", "S 0.25 -3.51 1.36", "S 5.75 -0.35 1.51", "Sn -5.29 -2.38 -0.07", "S -3.44 -1.33 -1.47"], "next_states_found": [{"higher_by_eV": {"HSE06": 0.08}, "net_spin_μB": 1, "structure": "One H lies 1.00 Å beyond the sheet's outer plane of atoms, leaning from its nearest atom, with 1 S at 1.35 Å. A site of Sn is empty, and around it S–S is 1.95, 3.45, 3.61 (×2), 3.63 (×2), 3.74 (×4) and 3.80 (×2) Å, against 3.59 and 3.66 Å in the perfect sheet. Of the host's atoms, these have drawn together: S–S from 3.66 to 1.95 Å. Of the host's atoms, these have drawn apart: S–Sn from 2.56 to 3.72 Å and S–Sn from 2.56 to 3.73 Å. The sheet bends by 0.1 Å across the cell."}, {"higher_by_eV": {"HSE06": 0.56}, "net_spin_μB": 1, "structure": "One H lies 0.91 Å beyond the sheet's outer plane of atoms, leaning from its nearest atom, with 1 S at 1.35 Å. A site of Sn is empty, and around it S–S is 2.12, 3.46 (×2), 3.49, 3.52 (×2), 3.54, 3.60, 3.81 (×2), 3.83 and 3.87 Å, against 3.59 and 3.66 Å in the perfect sheet. Of the host's atoms, these have drawn together: S–S from 3.59 to 2.12 Å. The sheet bends by 0.3 Å across the cell."}]}, {"charge": -1, "method": "HSE06", "net_spin_μB": 0, "structure": "One H lies 0.87 Å beyond the sheet's outer plane of atoms, leaning from its nearest atom, with 1 S at 1.35 Å. A site of Sn is empty, and around it S–S is 2.13, 3.50, 3.52 (×2), 3.56, 3.58 (×2), 3.62, 3.89 (×3) and 3.96 Å, against 3.59 and 3.66 Å in the perfect sheet. Of the host's atoms, these have drawn together: S–S from 3.59 to 2.13 Å. The sheet bends by 0.3 Å across the cell.", "Bader_charges_e": ["H +0.01"], "one_electron_levels_in_the_gap_eV": {"HSE06": ["0.01: filled, 92% on S, 7% on Sn", "0.10 (×3): filled, 92% on S, 7% on Sn", "0.15: filled, 92% on S, 7% on Sn", "0.31: filled, 92% on S, 7% on Sn", "0.51: filled, 94% on S, 6% on Sn", "0.67: filled, 95% on S, 5% on Sn"], "r²SCAN+rVV10 with spin–orbit coupling": ["0.01 (×2): filled", "0.12 (×4): filled", "0.17 (×2): filled", "0.38 (×2): filled", "0.64 (×2): filled", "0.79 (×2): filled"]}, "charge_correction_eV": 0.59, "nearest_atoms": ["H -1.37 -0.91 2.22", "S -0.51 -0.25 1.43", "S 2.95 1.53 -0.83", "S 2.94 0.25 0.86", "S -0.50 2.03 -1.33", "S -2.24 -3.31 1.26", "S 1.28 -1.38 -1.83", "S -4.11 -0.17 1.36", "Sn -0.42 -2.24 -0.30", "S 1.29 3.25 1.89", "Sn -2.27 0.97 -0.07", "Sn -0.41 3.94 0.23", "Sn 3.10 -2.17 -0.42", "Sn 3.09 4.01 0.46", "S 1.40 -3.25 1.20", "Sn -4.10 -2.25 -0.13", "Sn 5.23 0.92 -0.02", "S -2.33 -1.16 -1.58"], "next_states_found": [{"higher_by_eV": {"HSE06": 0.24}, "net_spin_μB": 0, "structure": "One S lies 0.67 Å along the normal and 0.73 Å sideways from a site of Sn, with 2 S at 2.04 and 2.07 Å. From it, that site's other neighbours are 3 S at 3.11, 3.36 and 3.38 Å. One H lies 0.87 Å beyond the sheet's outer plane of atoms, leaning from its nearest atom, with 1 S at 1.35 Å. A site of S is empty, and around it Sn–Sn is 3.81 Å, against 3.66 Å in the perfect sheet. The two sites are 2.56 Å apart. The sheet bends by 0.3 Å across the cell."}, {"higher_by_eV": {"HSE06": 1.06}, "net_spin_μB": 2, "structure": "One H lies 0.89 Å beyond the sheet's outer plane of atoms, leaning from its nearest atom, with 1 S at 1.34 Å. A site of Sn is empty, and around it S–S is 3.17, 3.25, 3.61, 3.63, 3.65, 3.68, 3.70, 3.72, 3.74 (×3) and 3.82 Å, against 3.59 and 3.66 Å in the perfect sheet. The sheet bends by 0.1 Å across the cell."}]}, {"charge": -2, "method": "HSE06", "net_spin_μB": 1, "structure": "One H lies 0.85 Å beyond the sheet's outer plane of atoms, leaning from its nearest atom, with 1 S at 1.34 Å. A site of Sn is empty, and around it S–S is 3.09, 3.63 (×2), 3.68, 3.71, 3.73, 3.76, 3.81, 3.85, 3.89 and 3.92 (×2) Å, against 3.59 and 3.66 Å in the perfect sheet. The sheet bends by 0.2 Å across the cell.", "largest_moments_μB": ["S 0.49", "S 0.45"], "Bader_charges_e": ["H +0.00"], "one_electron_levels_in_the_gap_eV": {"HSE06": ["0.05 (×2): up, filled, 92% on S, 8% on Sn", "0.14 (×2): up, filled, 92% on S, 8% on Sn", "0.25: up, filled, 95% on S, 5% on Sn", "0.38: up, filled, 94% on S, 6% on Sn", "0.60: up, filled, 94% on S, 6% on Sn", "0.76: up, filled, 95% on S, 5% on Sn", "0.09: down, filled, 92% on S, 8% on Sn", "0.12: down, filled, 93% on S, 7% on Sn", "0.17 (×2): down, filled, 92% on S, 8% on Sn", "0.52: down, filled, 94% on S, 6% on Sn", "0.61: down, filled, 94% on S, 6% on Sn", "0.79: down, filled, 96% on S", "2.24: down, empty, 95% on S, 5% on Sn"], "r²SCAN+rVV10 with spin–orbit coupling": ["0.01 (×2): filled", "0.07: filled", "0.11 (×3): filled", "0.16 (×3): filled", "0.30 (×2): filled", "0.59: filled", "0.64: filled", "0.71: filled", "0.85: filled", "0.92: filled", "1.05: empty"]}, "charge_correction_eV": 2.38, "nearest_atoms": ["H -1.37 -0.86 2.22", "S -0.48 -0.25 1.42", "S 3.14 1.82 -1.17", "S 3.16 -0.12 1.23", "S -0.53 2.00 -1.43", "S -2.24 -3.35 1.29", "S 1.33 -1.43 -1.72", "S -4.09 -0.20 1.35", "S 1.31 3.22 1.77", "Sn -0.39 -2.28 -0.24", "Sn -2.24 0.93 -0.11", "Sn -0.38 3.90 0.13", "Sn 3.11 3.91 0.27", "Sn 3.13 -2.18 -0.23", "Sn 5.08 0.87 0.02", "S 1.37 -3.35 1.30", "Sn -4.08 -2.29 -0.11", "S -2.31 -1.22 -1.57"]}], "lowest_neutral_shapes_of_the_search": [{"method": "r²SCAN+rVV10, roughly, in the small cell", "above_the_lowest_eV": 0.0, "net_spin_μB": 1, "structure": "One H lies 1.03 Å beyond the sheet's outer plane of atoms, leaning from its nearest atom, with 1 S at 1.35 Å. A site of Sn is empty, and around it S–S is 1.96, 3.39, 3.61 (×3), 3.63 (×3), 3.67 (×2) and 3.72 (×2) Å, against 3.61 and 3.66 Å in the perfect sheet. Of the host's atoms, these have drawn together: S–S from 3.66 to 1.96 Å. Of the host's atoms, these have drawn apart: S–Sn from 2.57 to 3.68 Å (×2)."}, {"method": "r²SCAN+rVV10, roughly, in the small cell", "above_the_lowest_eV": 0.01, "net_spin_μB": 1, "structure": "One H lies 1.39 Å along the normal and 1.15 Å sideways from a site of Sn, with 1 S at 1.35 Å. From it, that site's other neighbours are 5 S at 2.65 (×2), 3.07 (×2) and 4.65 Å. Of the host's atoms, these have drawn together: S–S from 3.66 to 1.97 Å. Of the host's atoms, these have drawn apart: S–Sn from 2.57 to 3.71 Å and S–Sn from 2.57 to 3.72 Å. The sheet bends by 0.1 Å across the cell."}, {"method": "r²SCAN+rVV10, roughly, in the small cell", "above_the_lowest_eV": 0.16, "net_spin_μB": 1, "structure": "One S lies 1.26 Å along the normal and 0.82 Å sideways from a site of Sn, with 1 S at 2.00 Å. From it, that site's other neighbours are 4 S at 2.87, 3.40, 3.46 and 3.69 Å. One H lies 1.46 Å along the normal and 1.19 Å sideways from a site of Sn, with 1 S at 1.39 Å. A site of S is empty, and around it Sn–Sn is 4.08 Å, against 3.66 Å in the perfect sheet. The two sites are 2.56 Å apart."}, {"method": "r²SCAN+rVV10, roughly, in the small cell", "above_the_lowest_eV": 0.35, "net_spin_μB": 1, "structure": "One H lies 0.90 Å beyond the sheet's outer plane of atoms, leaning from its nearest atom, with 1 S at 1.35 Å. A site of Sn is empty, and around it S–S is 2.13, 3.32, 3.35, 3.46, 3.49, 3.51, 3.54 (×2), 3.58, 3.72, 3.83 and 3.91 Å, against 3.61 and 3.66 Å in the perfect sheet. Of the host's atoms, these have drawn together: S–S from 3.61 to 2.13 Å. The sheet bends by 0.2 Å across the cell."}], "run_times": ["r²SCAN+rVV10 single point in our DFT code (36 atoms): 12 s on 4 vCPUs (AMD EPYC).", "r²SCAN+rVV10 rough relaxations of the search, up to eight in turn, in our DFT code, 22 runs (36 atoms): 54 to 1,099 s each on 4 vCPUs (AMD EPYC, AMD EPYC 9755).", "relaxations with a learned potential, and not DFT (36 atoms): 11 s on one shared H100.", "relaxations with the learned potential PET-MAD, and not DFT (36 atoms): 72 s on 16 vCPUs (Intel Xeon).", "r²SCAN+rVV10 single point in our DFT code, 7 runs (108 atoms): 35 to 168 s each on 16 vCPUs (AMD EPYC, AMD EPYC 9755, Intel Xeon 6975P-C).", "r²SCAN+rVV10 relaxation in our DFT code, 13 runs (108 atoms): 171 to 554 s each on 16 vCPUs (AMD EPYC 9755, Intel Xeon 6975P-C).", "HSE06 single point in our DFT code (108 atoms): 15 s on one H200.", "HSE06 relaxation in our DFT code, 18 runs (108 atoms): 15 to 61 s each on one H100.", "HSE06 search for a lower electronic state in our DFT code, 7 runs (108 atoms): 33 to 49 s each on one H100.", "r²SCAN+rVV10 search for a lower electronic state in our DFT code, 8 runs (108 atoms): 211 to 332 s each on 16 vCPUs (AMD EPYC 9755, Intel Xeon 6975P-C).", "screened hybrid single point in our DFT code (108 atoms): 28 s on one H200.", "screened hybrid single point with a search for a lower electronic state in our DFT code, 5 runs (108 atoms): 49 to 117 s each on one H100.", "rev-vdW-DF2 single point in our DFT code (108 atoms): 37 s on 16 vCPUs (AMD EPYC).", "rev-vdW-DF2 relaxation with a search for a lower electronic state in our DFT code, 5 runs (108 atoms): 157 to 400 s each on 16 vCPUs (AMD EPYC 9755, Intel Xeon 6975P-C).", "r²SCAN+rVV10 spin–orbit single point in our DFT code (108 atoms): 14 s on one H200.", "r²SCAN+rVV10 spin–orbit single point with a search for a lower electronic state in our DFT code, 5 runs (108 atoms): 13 to 38 s each on one H100."]}